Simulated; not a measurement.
{"material": "amorphous Al₀.₉Ba₀.₁O₁.₀₅N₀.₂₆ on 4H-SiC", "family": "amorphous insulators on GaN and silicon carbide", "design": {"channel": "4H-SiC", "host": "Al", "guest": "Ba", "share": 0.1, "nitrogen": 0.2}, "what": "one cell of amorphous Al₀.₉Ba₀.₁O₁.₀₅N₀.₂₆", "formula": "Al48Ba5N14O56", "method": "Quenched from the melt with the learned potential PET-MAD, which also gave the vibrations, and relaxed with its cell in r²SCAN (our DFT code). The gap with vibrations is from one snapshot, so its difference from the gap at rest is noisy. A gap is at Γ. It passes over one filled level for every 20 anions, and up to as many empty ones that are spread over fewer than ten atoms. Our DFT code is version 0.2.0, and VASP is version 6.6.1, in our patched build r10. PET-MAD gives forces in two ways, as the gradient of its energy and by a quicker direct prediction, which needn't agree with it. This cell was quenched with the gradient, and the glasses in the method's own check against measurements with the direct forces. The optical permittivity is from r²SCAN in VASP.", "check_against_measurements": {"summary": "Barriers for holes were compared with 18 photoemission values from three groups, mostly of simple oxides on GaN. A change of insulator within one group's values was 0.63 eV off, against 1.03 eV for predicting no change, but among the metal oxides alone it was hardly better than predicting no change. Barriers for electrons failed the same check (1.6 eV off, no better than no change), and oxynitrides, the interface's own dipole and the other properties are unchecked.", "properties": {"barrier for holes": {"bar": "missed, with an error in a change of 0.63 eV, where 0.5 was allowed and predicting no change gives 1.03", "least_change_taken_as_resolved": "0.65 eV"}}, "failed": {"barrier for electrons": "an error in a change of 1.63 eV, against a bar of 0.50 and 1.60 for predicting no change"}}, "known_limit": "Against 12 measured cases on GaN and SiC, ten of this method's conduction edges were within about 0.8 eV, as often high as low. MgO's was about 3 eV too low, and that of an oxide of Al and Ti 1.5 eV too high. So a change in the barrier for electrons between insulators was no better than predicting none.", "caveats": ["By our own rule, a cell is partly crystallised if its cations' strongest Bragg peak is over half a perfect crystal's. Glassy ones have 0.15 to 0.4 of it, and some lie between.", "The hybrid's gaps of these glasses can miss those of real films by about 2 eV either way. Silica's is 9.9 eV against a measured 8.9 (Afanas'ev and Stesmans, 2000), and MgO's barriers on GaN are 2.3 eV for holes and 0.1 for electrons, against a measured 1.2 and 2.8 (Supardan and colleagues, 2019)."], "quench_ps": 13.8, "partly_crystallised": false, "density_g_cm3": 3.271, "optical_permittivity_zz": 3.069, "gap_ev": {"r2scan": 3.59, "hse06": 4.431, "dielectric_dependent_pbe0": 5.819, "dielectric_dependent_pbe0_with_vibrations": 5.652}, "cations": {"Al": {"anions_around": 4.104, "median_bond_angstrom": 1.81}, "Ba": {"anions_around": 6.6, "median_bond_angstrom": 2.834}}, "largest_force_left_ev_angstrom": 0.037, "structure_from_learned_potential": {"lattice_angstrom": [[11.61, 0.0, 0.0], [0.0, 11.61, 0.0], [0.0, 0.0, 11.61]], "sites_fractional": [["O", 0.9408, 0.7593, 0.3276], ["Al", 0.1219, 0.9946, 0.1221], ["O", 0.8342, 0.2455, 0.6566], ["Al", 0.5328, 0.1331, 0.3642], ["Al", 0.3617, 0.013, 0.5392], ["Al", 0.37, 0.5266, 0.5756], ["Al", 0.9546, 0.6041, 0.5787], ["O", 0.7523, 0.6369, 0.456], ["N", 0.8635, 0.1142, 0.8598], ["O", 0.2114, 0.4013, 0.0901], ["Al", 0.4069, 0.0871, 0.7648], ["Al", 0.0052, 0.8874, 0.8906], ["Al", 0.724, 0.4922, 0.3916], ["Al", 0.9132, 0.342, 0.0233], ["O", 0.8569, 0.1274, 0.2166], ["O", 0.8593, 0.3603, 0.8826], ["Al", 0.6027, 0.8417, 0.7934], ["O", 0.7268, 0.451, 0.7236], ["Al", 0.1523, 0.2048, 0.4937], ["O", 0.3385, 0.548, 0.2279], ["O", 0.2615, 0.0441, 0.1104], ["Al", 0.6728, 0.2478, 0.1432], ["Al", 0.9033, 0.1309, 0.5779], ["Ba", 0.7637, 0.7256, 0.0333], ["Al", 0.3055, 0.5199, 0.0827], ["Al", 0.4479, 0.8849, 0.9786], ["Al", 0.18, 0.757, 0.035], ["Al", 0.2264, 0.5614, 0.3365], ["O", 0.5684, 0.4823, 0.3671], ["O", 0.8707, 0.6046, 0.8477], ["O", 0.4654, 0.246, 0.4312], ["O", 0.108, 0.8366, 0.1447], ["Al", 0.0087, 0.134, 0.9224], ["O", 0.3802, 0.2377, 0.778], ["O", 0.6862, 0.7243, 0.7256], ["N", 0.6195, 0.8505, 0.5328], ["O", 0.4522, 0.6445, 0.6057], ["Al", 0.1343, 0.0621, 0.715], ["O", 0.4811, 0.0579, 0.6309], ["O", 0.1224, 0.1629, 0.8263], ["N", 0.9386, 0.4527, 0.5597], ["O", 0.6566, 0.2155, 0.2922], ["Al", 0.3668, 0.99, 0.204], ["Al", 0.46, 0.578, 0.3178], ["Al", 0.9779, 0.1461, 0.3122], ["Al", 0.8006, 0.3882, 0.6075], ["O", 0.6638, 0.1017, 0.4848], ["Al", 0.5873, 0.0167, 0.1611], ["O", 0.8647, 0.9908, 0.6274], ["O", 0.4674, 0.9951, 0.414], ["O", 0.089, 0.6496, 0.5404], ["O", 0.0888, 0.7658, 0.9179], ["O", 0.2819, 0.0299, 0.6874], ["Ba", 0.0892, 0.3708, 0.7465], ["Al", 0.6207, 0.0077, 0.5941], ["O", 0.6691, 0.9777, 0.7465], ["Al", 0.6104, 0.1007, 0.9167], ["Al", 0.1018, 0.4903, 0.1485], ["Al", 0.8493, 0.0381, 0.086], ["O", 0.4686, 0.1062, 0.2155], ["O", 0.7943, 0.3411, 0.119], ["O", 0.3146, 0.807, 0.9792], ["N", 0.4675, 0.7416, 0.346], ["O", 0.0734, 0.8804, 0.4811], ["O", 0.422, 0.4986, 0.9929], ["Al", 0.4759, 0.7896, 0.5887], ["O", 0.4658, 0.4045, 0.5935], ["O", 0.2359, 0.0765, 0.4647], ["O", 0.3446, 0.8524, 0.5305], ["N", 0.0828, 0.5097, 0.3067], ["O", 0.6431, 0.2229, 0.8387], ["O", 0.881, 0.116, 0.4303], ["Al", 0.8522, 0.4573, 0.2008], ["O", 0.8536, 0.412, 0.3429], ["N", 0.684, 0.0948, 0.0619], ["O", 0.2302, 0.2905, 0.5852], ["Al", 0.5452, 0.3625, 0.4694], ["Al", 0.793, 0.7059, 0.3212], ["O", 0.2777, 0.9197, 0.3081], ["O", 0.5767, 0.8062, 0.9362], ["Al", 0.3305, 0.8006, 0.3843], ["O", 0.0202, 0.2463, 0.021], ["O", 0.673, 0.7836, 0.2765], ["N", 0.851, 0.8546, 0.8596], ["O", 0.2954, 0.4755, 0.6993], ["Ba", 0.3469, 0.2359, 0.0202], ["Al", 0.98, 0.8826, 0.6146], ["Al", 0.5804, 0.8793, 0.3803], ["O", 0.6555, 0.9946, 0.2972], ["Al", 0.9998, 0.4061, 0.4032], ["Al", 0.1555, 0.9762, 0.384], ["Al", 0.0717, 0.7355, 0.4199], ["Al", 0.5586, 0.4868, 0.0637], ["N", 0.486, 0.8933, 0.1384], ["O", 0.2081, 0.7143, 0.3583], ["N", 0.4672, 0.032, 0.9038], ["Al", 0.8224, 0.9868, 0.7808], ["Al", 0.7878, 0.2383, 0.808], ["O", 0.6947, 0.3865, 0.5011], ["N", 0.06, 0.2609, 0.3819], ["Al", 0.7511, 0.1088, 0.3513], ["N", 0.0629, 0.925, 0.7414], ["N", 0.0538, 0.0111, 0.2712], ["O", 0.1818, 0.6124, 0.0801], ["Ba", 0.5196, 0.5327, 0.7906], ["O", 0.4671, 0.833, 0.7322], ["Al", 0.7287, 0.7416, 0.5739], ["Al", 0.9782, 0.8726, 0.2242], ["O", 0.5459, 0.6086, 0.1623], ["O", 0.3406, 0.5336, 0.4317], ["Ba", 0.2421, 0.78, 0.7513], ["Al", 0.5357, 0.7547, 0.2027], ["O", 0.0552, 0.1371, 0.6003], ["O", 0.7763, 0.5803, 0.2384], ["Al", 0.3498, 0.3276, 0.6642], ["Al", 0.8392, 0.7288, 0.7724], ["Al", 0.7792, 0.4884, 0.8582], ["O", 0.5618, 0.342, 0.1034], ["N", 0.8868, 0.7434, 0.6181], ["O", 0.6708, 0.5187, 0.9612], ["O", 0.8515, 0.8958, 0.1483], ["O", 0.96, 0.4734, 0.0931], ["N", 0.0091, 0.0044, 0.0109]]}, "structure_after_r2scan": {"lattice_angstrom": [[11.519, -0.036, 0.177], [-0.036, 11.591, -0.127], [0.177, -0.127, 11.69]], "sites_fractional": [["O", 0.9397, 0.7586, 0.3299], ["Al", 0.1205, 0.994, 0.1197], ["O", 0.8293, 0.2473, 0.6532], ["Al", 0.5317, 0.1298, 0.3659], ["Al", 0.3626, 0.0135, 0.5421], ["Al", 0.3664, 0.5243, 0.577], ["Al", 0.9573, 0.6033, 0.5824], ["O", 0.748, 0.6373, 0.455], ["N", 0.8728, 0.1191, 0.8461], ["O", 0.2109, 0.4017, 0.092], ["Al", 0.4091, 0.0868, 0.7671], ["Al", 0.003, 0.8887, 0.8892], ["Al", 0.7223, 0.4911, 0.3915], ["Al", 0.909, 0.3466, 0.0184], ["O", 0.8612, 0.1297, 0.2224], ["O", 0.858, 0.3646, 0.8795], ["Al", 0.6003, 0.8467, 0.7898], ["O", 0.7202, 0.452, 0.723], ["Al", 0.1572, 0.2068, 0.4974], ["O", 0.339, 0.5459, 0.2292], ["O", 0.2633, 0.0392, 0.1086], ["Al", 0.6694, 0.248, 0.1452], ["Al", 0.905, 0.132, 0.5789], ["Ba", 0.7646, 0.7273, 0.0318], ["Al", 0.3063, 0.5203, 0.0847], ["Al", 0.4484, 0.8817, 0.9778], ["Al", 0.1777, 0.7552, 0.0309], ["Al", 0.2252, 0.5578, 0.3391], ["O", 0.5664, 0.4792, 0.3674], ["O", 0.8693, 0.607, 0.8366], ["O", 0.4611, 0.2425, 0.4343], ["O", 0.1053, 0.8368, 0.1418], ["Al", 0.0096, 0.1361, 0.9215], ["O", 0.3832, 0.238, 0.7814], ["O", 0.6841, 0.727, 0.7213], ["N", 0.6224, 0.8519, 0.5303], ["O", 0.4473, 0.6457, 0.6018], ["Al", 0.1348, 0.0628, 0.7155], ["O", 0.4836, 0.0576, 0.6325], ["O", 0.1295, 0.1619, 0.8292], ["N", 0.9364, 0.4532, 0.5583], ["O", 0.6551, 0.2166, 0.2932], ["Al", 0.3665, 0.9861, 0.2003], ["Al", 0.46, 0.575, 0.3187], ["Al", 0.9818, 0.1474, 0.3169], ["Al", 0.7952, 0.3886, 0.6056], ["O", 0.6626, 0.1043, 0.4839], ["Al", 0.5902, 0.0131, 0.1629], ["O", 0.8675, 0.9898, 0.6232], ["O", 0.4688, 0.9926, 0.417], ["O", 0.0919, 0.6511, 0.5403], ["O", 0.0852, 0.767, 0.9178], ["O", 0.2836, 0.0297, 0.6885], ["Ba", 0.085, 0.3681, 0.7478], ["Al", 0.6239, 0.0095, 0.5927], ["O", 0.6715, 0.9792, 0.7427], ["Al", 0.6123, 0.0999, 0.9213], ["Al", 0.0999, 0.4918, 0.1492], ["Al", 0.8531, 0.0365, 0.0957], ["O", 0.4691, 0.1011, 0.2183], ["O", 0.7918, 0.3413, 0.119], ["O", 0.3146, 0.8036, 0.975], ["N", 0.4683, 0.7395, 0.3472], ["O", 0.0744, 0.8801, 0.4781], ["O", 0.424, 0.4977, 0.9932], ["Al", 0.4753, 0.79, 0.5851], ["O", 0.4654, 0.4065, 0.5954], ["O", 0.2374, 0.0754, 0.4673], ["O", 0.3432, 0.8523, 0.5312], ["N", 0.0799, 0.5091, 0.3072], ["O", 0.6454, 0.2215, 0.8464], ["O", 0.8811, 0.1174, 0.4325], ["Al", 0.8529, 0.4546, 0.2029], ["O", 0.8536, 0.408, 0.3422], ["N", 0.6886, 0.0925, 0.0635], ["O", 0.2343, 0.2903, 0.5917], ["Al", 0.5426, 0.3602, 0.4689], ["Al", 0.7908, 0.7042, 0.3215], ["O", 0.2803, 0.9173, 0.3076], ["O", 0.5751, 0.801, 0.9287], ["Al", 0.33, 0.8002, 0.3855], ["O", 0.0167, 0.2518, 0.017], ["O", 0.6746, 0.7835, 0.2739], ["N", 0.8475, 0.8582, 0.8586], ["O", 0.2936, 0.4782, 0.7058], ["Ba", 0.346, 0.2367, 0.022], ["Al", 0.9824, 0.8826, 0.6123], ["Al", 0.5828, 0.8794, 0.3799], ["O", 0.6569, 0.9962, 0.2971], ["Al", 0.9985, 0.4053, 0.4046], ["Al", 0.1573, 0.9772, 0.3831], ["Al", 0.0706, 0.7329, 0.419], ["Al", 0.5593, 0.4837, 0.0619], ["N", 0.4888, 0.8881, 0.1367], ["O", 0.2087, 0.712, 0.3562], ["N", 0.4699, 0.0291, 0.9044], ["Al", 0.8252, 0.9885, 0.777], ["Al", 0.7889, 0.2393, 0.8055], ["O", 0.6919, 0.3867, 0.4999], ["N", 0.0653, 0.2612, 0.388], ["Al", 0.7525, 0.1137, 0.3522], ["N", 0.0624, 0.9241, 0.7395], ["N", 0.0562, 0.0111, 0.2724], ["O", 0.1821, 0.6128, 0.0795], ["Ba", 0.516, 0.5566, 0.7939], ["O", 0.4658, 0.8329, 0.729], ["Al", 0.7294, 0.7426, 0.5717], ["Al", 0.9782, 0.8719, 0.2292], ["O", 0.5482, 0.605, 0.1628], ["O", 0.3361, 0.529, 0.4341], ["Ba", 0.2403, 0.7775, 0.7465], ["Al", 0.5362, 0.7513, 0.2036], ["O", 0.0566, 0.1398, 0.6045], ["O", 0.7749, 0.5763, 0.2421], ["Al", 0.3524, 0.329, 0.6718], ["Al", 0.8356, 0.7323, 0.7682], ["Al", 0.7769, 0.4902, 0.853], ["O", 0.5588, 0.3393, 0.1028], ["N", 0.8874, 0.7449, 0.6147], ["O", 0.6715, 0.5209, 0.9605], ["O", 0.8537, 0.8947, 0.1538], ["O", 0.9592, 0.476, 0.0924], ["N", 0.0064, 0.008, 0.011]]}, "run_times": ["r²SCAN and HSE06 on the channel's crystal in our DFT code (8 atoms): 8 s on 16 vCPUs (Intel Xeon).", "melt and quench of the insulator on the channel with PET-MAD, 10 runs (295 atoms): 1,036 to 1,974 s each on 16 vCPUs (AMD EPYC, Intel Xeon).", "r²SCAN relaxation of the stack in our DFT code, 10 runs (391 atoms): 202 to 353 s each on 16 vCPUs (AMD EPYC, Intel Xeon).", "melt, quench and vibrations of the glass with PET-MAD, on its energy's gradient, 6 runs (123 atoms): 2,345 to 4,300 s each on 4 vCPUs (AMD EPYC, Intel Xeon).", "r²SCAN relaxation of the glass in our DFT code, 6 runs (123 atoms): 107 to 914 s each on 16 vCPUs (AMD EPYC, Intel Xeon).", "levels of the glass in our DFT code, once with HSE06 and twice with dielectric-dependent PBE0, 6 runs (123 atoms): 154 to 340 s each on 16 vCPUs (AMD EPYC, Intel Xeon)."]}